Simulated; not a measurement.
{"formula": "ZnIn2Se4", "space_group": "I-4", "property": "surface energy and band edges", "of": {"face": "(1 0 0)", "termination": "Se, with Se at 0.12 Å and ZnIn2 at 1.62 Å beneath it as cut"}, "method": {"name": "r²SCAN+rVV10 on a slab, with HSE06 for the band edges that are marked so", "program": "dft", "known_error": "In our tests on ten faces, ionisation energies were on average 0.4 eV off in HSE06 and 0.8 in r²SCAN, and up to 1.1 and 1.7 too low (MgO), and seven faces' affinities 0.3 and 0.4 eV off on average, and up to 0.9 and 1.2; the surface energy is untested."}, "notes": ["The band edges are the crystal's own, and leave out the face's states in the gap.", "The cut isn't flat, but goes round some atoms.", "The cut breaks 3.0 In–Se (2.60 Å) and 3.0 Zn–Se (2.46 Å) bonds per nm², for the two new faces together.", "The slab is bare and stoichiometric. A learned potential (PET-OMat) chose its cut and starting positions, from which r²SCAN+rVV10 relaxed it, with its middle held. A reconstruction may have been missed.", "The remaining notes are on the crystal's structure and ground state.", "The gap in r²SCAN+rVV10 is typically 20 to 30% too narrow, by our tests."], "values": {"surface_energy_J_per_m2": 0.62, "ionisation_energy_eV": 6.61, "electron_affinity_eV": 5.14, "ionisation_energy_hse06_eV": 6.91, "electron_affinity_hse06_eV": 4.97, "gap_at_face_eV": 0.94, "filled_surface_states_above_valence_top_eV": 0.54, "tensile_surface_stress_averaged_over_directions_N_per_m": 0.1, "outer_atoms_move_out_from_slab_middle_A": {"Se": 0.1}}, "structure": {"cell": {"a": 5.702, "c": 11.535}, "sites": [["Zn", "2a", 0, 0, 0], ["In", "2b", 0, 0, 0.5], ["In", "2c", 0, 0.5, 0.25], ["Se", "8g", 0.2153, 0.2635, 0.8685]], "relaxed_in": "r²SCAN+rVV10", "starting_structure": "a measured one from the Crystallography Open Database", "slab": {"atoms": 42, "thickness_A": 17.1, "surface_cell": {"a": 5.7, "b": 11.54, "gamma": 90.0}}}, "ground_state": {"method": "r²SCAN+rVV10", "program": "dft", "energy_above_hull_meV_per_atom": 0, "magnetic_order": "none"}, "run_times": {"this_property": ["The learned potential PET-OMat, first guess at the structure, which DFT may not use (7 atoms): 10 s on 4 vCPUs (AMD EPYC).", "The learned potential PET-OMat, screening and relaxations of candidate slabs, 4 runs (at most 128 atoms): from 44 s (1 face) to 4.1 min (14 faces) on 16 vCPUs, summing to 7.1 min.", "r²SCAN+rVV10 single point, 24 runs: from 8 s (14 atoms, 40 k-points) to 2.8 min (56 atoms, 50 k-points, cell with vacuum) on 16 vCPUs, summing to 22 min.", "r²SCAN+rVV10 single point, 5 runs: from 10 s (7 atoms, 72 k-points) to 17 s (7 atoms, 80 k-points) on 4 vCPUs (AMD EPYC), summing to 66 s.", "r²SCAN+rVV10 relaxation in a fixed cell, 6 runs (cell with vacuum): from 27 s (28 atoms, 6 k-points, 5 steps) to 2.3 min (84 atoms, 4 k-points, 8 steps) on 16 vCPUs (AMD EPYC), summing to 6.8 min.", "r²SCAN+rVV10 single point with band energies, 3 runs (cell with vacuum): from 78 s (42 atoms, 8 k-points, bands at 18 k-points) to 3.8 min (84 atoms, 6 k-points, bands at 14 k-points) on 16 vCPUs (AMD EPYC), summing to 7.3 min.", "r²SCAN+rVV10 single point with band energies, 2 runs (7 atoms, bands at 1 k-point): 9 s (75 k-points) and 10 s (4×4×4 k-mesh) on 4 vCPUs (AMD EPYC).", "HSE06 single point, 4 runs: from 18 s (7 atoms, 75 k-points) to 3.4 min (56 atoms, 4 k-points, cell with vacuum) on 16 vCPUs, summing to 9.0 min.", "Together these used 14 vCPU-hours.", "These runs were for 7 cuts of its faces together."]}}